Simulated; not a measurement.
{"material": "amorphous P₀.₈Dy₀.₂O₁.₆₇N₀.₄₂ on GaN", "family": "amorphous insulators on GaN and silicon carbide", "design": {"channel": "GaN", "host": "P", "guest": "Dy", "share": 0.2, "nitrogen": 0.2}, "what": "one cell of amorphous P₀.₈Dy₀.₂O₁.₆₇N₀.₄₂", "formula": "Dy7N15O58P28", "method": "Quenched from the melt with the learned potential PET-MAD, which also gave the vibrations, and relaxed with its cell in r²SCAN (our DFT code). The gap with vibrations is from one snapshot, so its difference from the gap at rest is noisy. A gap is at Γ. It passes over one filled level for every 20 anions, and up to as many empty ones that are spread over fewer than ten atoms. The optical permittivity is from r²SCAN in VASP.", "check_against_measurements": {"summary": "Barriers for holes were compared with 18 photoemission values from three groups, mostly of simple oxides on GaN. A change of insulator within one group's values was 0.63 eV off, against 1.03 eV for predicting no change, but among the metal oxides alone it was hardly better than predicting no change. Barriers for electrons failed the same check (1.6 eV off, no better than no change), and oxynitrides, the interface's own dipole and the other properties are unchecked.", "properties": {"barrier for holes": {"bar": "missed, with an error in a change of 0.63 eV, where 0.5 was allowed and predicting no change gives 1.03", "least_change_taken_as_resolved": "0.65 eV"}}, "failed": {"barrier for electrons": "an error in a change of 1.63 eV, against a bar of 0.50 and 1.60 for predicting no change"}}, "known_limit": "Against 12 measured cases on GaN and SiC, ten of this method's conduction edges were within about 0.8 eV, as often high as low. MgO's was about 3 eV too low, and that of an oxide of Al and Ti 1.5 eV too high. So a change in the barrier for electrons between insulators was no better than predicting none. Where our DFT code holds a lanthanide's 4f shell in the core, it uses pslibrary's PAW files with an added f projector. That projector was set by agreement with VASP, so a repeat in VASP isn't wholly independent.", "caveats": ["The learned potential treated Dy as Y. DFT has Dy with its 4f shell in the core, so the edges leave out any 4f levels.", "By our own rule, a cell is partly crystallised if its cations' strongest Bragg peak is over half a perfect crystal's. Glassy ones have 0.15 to 0.4 of it, and some lie between.", "The hybrid's gaps of these glasses can miss those of real films by about 2 eV either way. Silica's is 9.9 eV against a measured 8.9 (Afanas'ev and Stesmans, 2000), and MgO's barriers on GaN are 2.3 eV for holes and 0.1 for electrons, against a measured 1.2 and 2.8 (Supardan and colleagues, 2019)."], "quench_ps": 13.8, "partly_crystallised": false, "density_g_cm3": 2.92, "optical_permittivity_zz": 2.476, "gap_ev": {"r2scan": 4.973, "hse06": 6.414, "dielectric_dependent_pbe0": 8.882, "dielectric_dependent_pbe0_with_vibrations": 7.455}, "cations": {"Dy": {"anions_around": 6.143, "median_bond_angstrom": 2.259}, "P": {"anions_around": 3.786, "median_bond_angstrom": 1.568}}, "largest_force_left_ev_angstrom": 0.064, "structure_from_learned_potential": {"lattice_angstrom": [[12.073, 0.0, 0.0], [0.0, 12.073, 0.0], [0.0, 0.0, 12.073]], "sites_fractional": [["O", 0.4073, 0.7768, 0.6819], ["O", 0.2525, 0.5506, 0.069], ["O", 0.6419, 0.3828, 0.1887], ["O", 0.637, 0.0702, 0.6927], ["N", 0.9415, 0.8189, 0.3308], ["O", 0.8788, 0.8254, 0.6881], ["O", 0.1186, 0.7028, 0.3448], ["P", 0.8173, 0.5021, 0.9823], ["P", 0.1158, 0.9956, 0.5341], ["O", 0.0346, 0.2486, 0.7414], ["P", 0.486, 0.6407, 0.1864], ["O", 0.5592, 0.3922, 0.8127], ["N", 0.8621, 0.5415, 0.0986], ["P", 0.9089, 0.4096, 0.3811], ["P", 0.2665, 0.5391, 0.9333], ["O", 0.2168, 0.5098, 0.2671], ["P", 0.4626, 0.5568, 0.5483], ["O", 0.58, 0.5757, 0.5977], ["N", 0.4431, 0.3038, 0.1414], ["O", 0.3686, 0.0294, 0.6842], ["P", 0.7444, 0.1343, 0.6984], ["P", 0.3675, 0.7882, 0.5646], ["P", 0.5196, 0.4135, 0.1459], ["O", 0.5665, 0.3256, 0.6116], ["N", 0.0804, 0.2089, 0.019], ["N", 0.7804, 0.6396, 0.6217], ["P", 0.0476, 0.7703, 0.269], ["O", 0.2429, 0.0253, 0.5073], ["O", 0.9712, 0.5466, 0.657], ["N", 0.9768, 0.0866, 0.2753], ["Dy", 0.4566, 0.2774, 0.4658], ["O", 0.2229, 0.1683, 0.7477], ["O", 0.2321, 0.5156, 0.5043], ["O", 0.9374, 0.6716, 0.4896], ["P", 0.3392, 0.112, 0.7706], ["N", 0.4237, 0.8958, 0.5115], ["Dy", 0.277, 0.6375, 0.3782], ["N", 0.4668, 0.5123, 0.2103], ["O", 0.5484, 0.4356, 0.0231], ["Dy", 0.247, 0.9699, 0.163], ["N", 0.813, 0.3551, 0.3096], ["O", 0.7836, 0.6795, 0.3395], ["O", 0.0633, 0.4859, 0.125], ["P", 0.688, 0.3832, 0.3127], ["P", 0.2049, 0.2371, 0.0504], ["P", 0.7834, 0.7863, 0.6261], ["Dy", 0.4995, 0.577, 0.91], ["O", 0.3985, 0.7056, 0.2487], ["O", 0.6682, 0.5093, 0.3498], ["O", 0.4297, 0.6743, 0.5028], ["P", 0.964, 0.5574, 0.1767], ["N", 0.8576, 0.4733, 0.487], ["P", 0.3292, 0.2699, 0.2023], ["P", 0.651, 0.6396, 0.3593], ["O", 0.9058, 0.4591, 0.9023], ["O", 0.4205, 0.2046, 0.7813], ["O", 0.4609, 0.4802, 0.453], ["O", 0.9204, 0.0744, 0.9893], ["O", 0.4301, 0.0967, 0.4545], ["O", 0.3856, 0.5192, 0.6445], ["O", 0.3579, 0.4517, 0.9173], ["O", 0.8113, 0.1502, 0.5993], ["P", 0.8928, 0.5686, 0.5631], ["Dy", 0.4576, 0.2831, 0.9416], ["O", 0.379, 0.9373, 0.0473], ["O", 0.7958, 0.8168, 0.493], ["O", 0.7141, 0.4532, 0.6921], ["O", 0.637, 0.625, 0.7894], ["O", 0.3184, 0.3328, 0.5679], ["O", 0.6655, 0.8161, 0.651], ["O", 0.3323, 0.2775, 0.3251], ["Dy", 0.0409, 0.4306, 0.7789], ["P", 0.6261, 0.3506, 0.7156], ["O", 0.3213, 0.046, 0.8831], ["O", 0.4911, 0.1058, 0.9865], ["O", 0.2741, 0.2583, 0.9493], ["O", 0.3249, 0.9638, 0.3282], ["O", 0.1979, 0.4406, 0.6963], ["O", 0.7481, 0.1943, 0.9938], ["O", 0.0129, 0.3488, 0.3936], ["P", 0.6781, 0.5774, 0.6835], ["O", 0.6104, 0.3108, 0.3768], ["N", 0.0765, 0.0619, 0.6366], ["P", 0.4314, 0.0011, 0.9529], ["N", 0.8189, 0.0884, 0.8045], ["P", 0.0957, 0.1411, 0.7384], ["O", 0.9482, 0.5256, 0.2971], ["O", 0.6076, 0.6737, 0.237], ["O", 0.1508, 0.5093, 0.8986], ["O", 0.5015, 0.6682, 0.0644], ["O", 0.4961, 0.9295, 0.8727], ["P", 0.2718, 0.4439, 0.5977], ["P", 0.8681, 0.7499, 0.4086], ["P", 0.3603, 0.9937, 0.445], ["P", 0.0531, 0.0888, 0.9769], ["O", 0.7072, 0.2582, 0.7525], ["Dy", 0.5242, 0.9288, 0.6922], ["N", 0.2208, 0.3455, 0.1393], ["O", 0.2519, 0.7657, 0.5257], ["O", 0.1111, 0.8553, 0.2053], ["O", 0.1099, 0.9957, 0.0334], ["O", 0.0033, 0.6812, 0.1732], ["O", 0.3209, 0.6452, 0.8972], ["P", 0.1906, 0.4746, 0.1538], ["O", 0.0684, 0.0703, 0.8459], ["P", 0.819, 0.1254, 0.9246], ["N", 0.8905, 0.0865, 0.2481], ["N", 0.272, 0.1603, 0.1433]]}, "structure_after_r2scan": {"lattice_angstrom": [[12.027, 0.076, 0.094], [0.076, 12.031, 0.062], [0.094, 0.062, 12.353]], "sites_fractional": [["O", 0.3998, 0.7742, 0.6768], ["O", 0.2452, 0.5621, 0.0659], ["O", 0.6508, 0.3746, 0.1858], ["O", 0.6417, 0.0555, 0.7039], ["N", 0.9366, 0.8147, 0.3298], ["O", 0.8682, 0.818, 0.6788], ["O", 0.1201, 0.7068, 0.3424], ["P", 0.8209, 0.5163, 0.9863], ["P", 0.1101, 0.9994, 0.5487], ["O", 0.0338, 0.2577, 0.7504], ["P", 0.49, 0.6333, 0.1848], ["O", 0.5403, 0.4039, 0.8033], ["N", 0.8614, 0.5424, 0.1041], ["P", 0.9101, 0.4012, 0.3805], ["P", 0.2705, 0.544, 0.9356], ["O", 0.2186, 0.5166, 0.2613], ["P", 0.4598, 0.556, 0.5439], ["O", 0.574, 0.572, 0.5975], ["N", 0.4532, 0.2962, 0.1351], ["O", 0.3708, 0.0375, 0.6835], ["P", 0.7352, 0.1373, 0.7125], ["P", 0.3619, 0.7871, 0.562], ["P", 0.53, 0.4055, 0.1395], ["O", 0.5571, 0.3233, 0.6099], ["N", 0.0839, 0.2213, 0.0223], ["N", 0.7752, 0.6306, 0.6146], ["P", 0.0449, 0.7693, 0.2673], ["O", 0.2359, 0.0285, 0.515], ["O", 0.967, 0.5398, 0.6503], ["N", 0.0666, 0.0797, 0.2738], ["Dy", 0.4548, 0.2765, 0.4602], ["O", 0.223, 0.1763, 0.7489], ["O", 0.2269, 0.5141, 0.4993], ["O", 0.9342, 0.6646, 0.4851], ["P", 0.3397, 0.1178, 0.7701], ["N", 0.4156, 0.8974, 0.5119], ["Dy", 0.2768, 0.6372, 0.3777], ["N", 0.473, 0.5031, 0.2026], ["O", 0.5611, 0.4285, 0.0192], ["Dy", 0.2412, 0.974, 0.1677], ["N", 0.8162, 0.3464, 0.3105], ["O", 0.7823, 0.672, 0.3379], ["O", 0.0646, 0.4825, 0.1267], ["P", 0.6904, 0.3753, 0.3087], ["P", 0.2104, 0.243, 0.0517], ["P", 0.7745, 0.7786, 0.6178], ["Dy", 0.5057, 0.5751, 0.9137], ["O", 0.4005, 0.6954, 0.2486], ["O", 0.6688, 0.5008, 0.3444], ["O", 0.4282, 0.6749, 0.5004], ["P", 0.9642, 0.5534, 0.1796], ["N", 0.8562, 0.4664, 0.4828], ["P", 0.3372, 0.2715, 0.197], ["P", 0.6501, 0.6314, 0.356], ["O", 0.9104, 0.4706, 0.9092], ["O", 0.4205, 0.2097, 0.7816], ["O", 0.4615, 0.4809, 0.4498], ["O", 0.9212, 0.0913, 0.9939], ["O", 0.4202, 0.098, 0.4489], ["O", 0.379, 0.5173, 0.6354], ["O", 0.3617, 0.4536, 0.9326], ["O", 0.7995, 0.1719, 0.6173], ["P", 0.8899, 0.5606, 0.5576], ["Dy", 0.4628, 0.2813, 0.9391], ["O", 0.3681, 0.9414, 0.0436], ["O", 0.7884, 0.809, 0.4877], ["O", 0.7062, 0.4439, 0.6884], ["O", 0.6355, 0.6197, 0.7832], ["O", 0.3146, 0.3312, 0.561], ["O", 0.6552, 0.8071, 0.6417], ["O", 0.3402, 0.2829, 0.3167], ["Dy", 0.0425, 0.44, 0.7805], ["P", 0.6089, 0.3499, 0.7142], ["O", 0.318, 0.0488, 0.8781], ["O", 0.4903, 0.1002, 0.9763], ["O", 0.2801, 0.2575, 0.9508], ["O", 0.3107, 0.964, 0.3343], ["O", 0.1944, 0.4394, 0.6894], ["O", 0.7442, 0.2081, 0.9995], ["O", 0.0146, 0.3399, 0.394], ["P", 0.6732, 0.5702, 0.6789], ["O", 0.6098, 0.3036, 0.3703], ["N", 0.0735, 0.0673, 0.6497], ["P", 0.4244, 0.9986, 0.9481], ["N", 0.8148, 0.0998, 0.8157], ["P", 0.0955, 0.1492, 0.7462], ["O", 0.9498, 0.5178, 0.2968], ["O", 0.61, 0.666, 0.2356], ["O", 0.1586, 0.5147, 0.8932], ["O", 0.5053, 0.6648, 0.0659], ["O", 0.4853, 0.9214, 0.8698], ["P", 0.2677, 0.4429, 0.5913], ["P", 0.864, 0.7428, 0.4057], ["P", 0.3507, 0.9948, 0.4462], ["P", 0.0547, 0.1018, 0.982], ["O", 0.673, 0.2517, 0.7676], ["Dy", 0.5175, 0.9233, 0.6932], ["N", 0.2315, 0.3528, 0.1347], ["O", 0.2471, 0.7628, 0.5244], ["O", 0.1042, 0.8545, 0.2002], ["O", 0.109, 0.0069, 0.0387], ["O", 0.004, 0.6768, 0.1772], ["O", 0.3295, 0.6469, 0.8968], ["P", 0.1936, 0.4801, 0.1515], ["O", 0.0714, 0.0808, 0.8544], ["P", 0.8167, 0.1386, 0.9322], ["N", 0.9847, 0.1081, 0.3023], ["N", 0.275, 0.1643, 0.1432]]}, "run_times": ["r²SCAN and HSE06 on the channel's crystal in our DFT code (4 atoms): 11 s on 16 vCPUs (Intel Xeon).", "melt, quench and vibrations of the glass with PET-MAD, 6 runs (108 atoms): 1,789 to 2,422 s each on 4 vCPUs (AMD EPYC).", "r²SCAN relaxation of the glass in our DFT code, 5 runs (108 atoms): 237 to 2,821 s each on 16 vCPUs (AMD EPYC, Intel Xeon).", "levels of the glass in our DFT code, once with HSE06 and twice with dielectric-dependent PBE0, 5 runs (108 atoms): 216 to 279 s each on 16 vCPUs (AMD EPYC).", "r²SCAN relaxation of the glass in our DFT code, with no result: 539 s on 16 vCPUs (AMD EPYC).", "melt and quench of the insulator on the channel with PET-MAD, 10 runs (300 atoms): 807 to 5,906 s each on 16 vCPUs (AMD EPYC, Intel Xeon).", "r²SCAN relaxation of the stack in our DFT code, 10 runs (390 atoms): 455 to 2,543 s each on 16 vCPUs (AMD EPYC, Intel Xeon)."]}